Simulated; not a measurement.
{"material": "GaN with Mg on 8.33% of the cation sites and O on 8.33% of the anion sites, stress-free", "series": ["Wurtzites with 4 Mg on cation sites and 4 O on anion sites, in a cell of 48 formula units, stress-free: the host changes", "GaN with n Mg on cation sites and n O on anion sites, in a cell of 48 formula units, stress-free: the number n changes", "GaN with 4 X on cation sites and 4 O on anion sites, in a cell of 48 formula units, stress-free: the element X changes"], "method": "Plane-wave PAW DFT in our DFT code, with static nuclei, in a neutral periodic cell of 48 formula units, Ga44Mg4N44O4. Structures were searched with the learned potential PET-MAD, which also proposed the steps, and relaxed on r²SCAN+rVV10's forces at the k-point (¼, ¼, ¼). Values in r²SCAN, PBEsol and LDA are each relaxed again in that functional, on its own lattice, and HSE06's are single points on the r²SCAN+rVV10 structures. Energies, gaps and charges are taken on four k-points that include Γ, after a search for lower electronic states, which also tries spin in the main method, and in the others if the gap is narrow. A gap is between the last filled and the first empty level there, a defect's included. The smooth cutoff is centred at 570 eV, or 510 eV in HSE06. The cell's size and c/a are free, and it keeps its hexagonal or cubic shape. The cations are in one fixed quasi-random arrangement. Coordinations are Hoppe's effective ones, with their weighted bond lengths. PET-MAD tried each compensating vacancy or guest anion on each site in turn, separately in each stress-free phase. The layered structure is the wurtzite's own cell, relaxed with each column's mean buckling held at zero, so it needn't be a minimum. Rock salt and zinc blende have a quasi-random arrangement of their own. Two cells' levels are lined up by the mean electrostatic potential at their N atoms. There is no vibrational, surface or interface energy.", "known_errors": ["The checks against measurements give mean differences, for r²SCAN+rVV10 unless another method is named. Our marks were set beforehand. A value's is in brackets, and changes between compositions or stresses have to be within 50% of their size, with 80% going the right way.", "The lattice constant a, against AlScN and GaScN films: 0.8% off on 13 values (mark 1%); the changes are 31% off; 9 of 9 go the right way. This met our marks.", "The ratio c/a, against AlScN, AlBN, GaScN and ZnMgO films: 0.9% off on 20 values (mark 1.5%); the changes are 33% off; 12 of 12 go the right way. This met our marks.", "The HSE06 gap, against AlScN, AlBN, AlYN and ZnMgO films: 12% off on 13 values (mark 10%); the changes are 39% off; 7 of 8 go the right way. This missed our marks.", "The dopant's share past which rock salt is lower than wurtzite, against where it first appears in films: 33% off on 4 values (mark 25%). This missed our marks. It's 49% against 35 to 40% in AlScN, 37% against 58% in ZnMgO, and 19% against 30% in AlCrN.", "Other dopants weren't checked, nor the effects of vacancies or strain.", "VASP's r²SCAN+rVV10 differs by 1% on 7 energies (of 339 meV per formula unit on average).", "In undoped crystals, on 33 energies (of 350 meV per formula unit on average), the differences from the RPA are 3% for r²SCAN+rVV10, 5% for r²SCAN, 9% for PBEsol, 6% for LDA and 4% for HSE06.", "A doped cell's stress-free phases are searched twice, the second time harder. So a lower form may remain.", "Another quasi-random arrangement of the dopants changed 36 energies between phases by 5% on average, and 27 meV per formula unit at most."], "energy_over_the_wurtzite_phase_meV_per_formula_unit": {"layered hexagonal (held flat)": {"r²SCAN+rVV10": 412.5, "r²SCAN": 419.5, "PBEsol": 394.2, "LDA": 408.8, "HSE06": 416.1, "methods_agree_on_the_sign": "yes"}, "rock salt": {"r²SCAN+rVV10": 737.3, "r²SCAN": 791.5, "PBEsol": 711.7, "LDA": 724.2, "HSE06": 803.5, "methods_agree_on_the_sign": "yes"}, "zinc blende": {"r²SCAN+rVV10": 8.4, "r²SCAN": 8.8, "PBEsol": 6.3, "LDA": 5.2, "HSE06": 13.4, "methods_agree_on_the_sign": "yes"}}, "lowest_of_these": {"r²SCAN+rVV10": "wurtzite", "r²SCAN": "wurtzite", "PBEsol": "wurtzite", "LDA": "wurtzite", "HSE06": "wurtzite"}, "changes": {"from": "GaN, stress-free", "the layered hexagonal (held flat) phase's energy over the wurtzite phase's, in meV per formula unit": {"r²SCAN+rVV10": -77.7, "r²SCAN": -75.9, "PBEsol": -73.9, "LDA": -78.2, "HSE06": -73.6, "methods_agree_on_the_sign": "yes"}, "the rock salt phase's energy over the wurtzite phase's, in meV per formula unit": {"r²SCAN+rVV10": -154.0, "r²SCAN": -155.6, "PBEsol": -148.8, "LDA": -156.4, "HSE06": -151.6, "methods_agree_on_the_sign": "yes"}, "the zinc blende phase's energy over the wurtzite phase's, in meV per formula unit": {"r²SCAN+rVV10": -5.3, "r²SCAN": -5.2, "PBEsol": -5.3, "LDA": -5.6, "HSE06": -5.5, "methods_agree_on_the_sign": "yes"}, "the wurtzite phase's gap, in eV": {"r²SCAN+rVV10": -0.07, "r²SCAN": -0.06, "PBEsol": -0.07, "LDA": -0.09, "HSE06": -0.07, "methods_agree_on_the_sign": "yes"}, "the wurtzite phase's last filled and first empty levels, in eV": {"HSE06": [-0.19, -0.26]}}, "phases": {"wurtzite": {"search": "PET-MAD relaxed 251 starts, of which 251 kept this phase, and r²SCAN+rVV10 refined 14.", "r²SCAN+rVV10": {"a_A": 3.188, "c_A": 5.179, "c_over_a": 1.624, "mean_u": 0.3778, "least_and_most_buckling_of_a_column_A": [0.57, 0.67], "volume_per_cation_site_A3": 22.79, "by_element": {"Ga": {"coordination": 4.0, "bond_A": 1.941, "bader_charge_e": 1.67}, "Mg": {"coordination": 4.0, "bond_A": 2.024, "bader_charge_e": 1.71}, "N": {"coordination": 4.0, "bond_A": 1.943, "bader_charge_e": -1.7}, "O": {"coordination": 4.0, "bond_A": 1.998, "bader_charge_e": -1.44}}}, "r²SCAN": {"a_A": 3.195, "c_A": 5.19}, "PBEsol": {"a_A": 3.195, "c_A": 5.192}, "LDA": {"a_A": 3.164, "c_A": 5.145}, "gap_eV": {"r²SCAN+rVV10": 2.3, "r²SCAN": 2.3, "PBEsol": 1.82, "LDA": 2.04, "HSE06": 3.19}, "lowest_sites_found": [{"what": "O", "bonded_sites": ["Ga", "Ga", "Ga", "Mg"], "nearest_dopant_A": 1.9}, {"what": "O", "bonded_sites": ["Ga", "Ga", "Ga", "Mg"], "nearest_dopant_A": 1.9}, {"what": "O", "bonded_sites": ["Ga", "Ga", "Mg", "Mg"], "nearest_dopant_A": 1.9}, {"what": "O", "bonded_sites": ["Ga", "Ga", "Ga", "Mg"], "nearest_dopant_A": 1.9}]}, "layered hexagonal (held flat)": {"r²SCAN+rVV10": {"a_A": 3.322, "c_A": 4.645, "c_over_a": 1.398, "mean_u": 0.5, "least_and_most_buckling_of_a_column_A": [0.0, 0.0], "volume_per_cation_site_A3": 22.19, "by_element": {"Ga": {"coordination": 3.6, "bond_A": 1.945, "bader_charge_e": 1.71}, "Mg": {"coordination": 4.3, "bond_A": 2.055, "bader_charge_e": 1.72}, "N": {"coordination": 3.7, "bond_A": 1.953, "bader_charge_e": -1.74}, "O": {"coordination": 3.3, "bond_A": 1.949, "bader_charge_e": -1.46}}}, "r²SCAN": {"a_A": 3.322, "c_A": 4.685}, "PBEsol": {"a_A": 3.328, "c_A": 4.664}, "LDA": {"a_A": 3.299, "c_A": 4.613}, "gap_eV": {"r²SCAN+rVV10": 1.92, "r²SCAN": 1.89, "PBEsol": 1.41, "LDA": 1.68, "HSE06": 2.76}, "last_filled_and_first_empty_levels'_shifts_from_the_wurtzite_phase_eV": {"HSE06": [0.49, 0.06]}}, "rock salt": {"search": "PET-MAD relaxed 251 starts, of which 251 kept this phase, and r²SCAN+rVV10 refined 17.", "r²SCAN+rVV10": {"a_A": 4.216, "volume_per_cation_site_A3": 18.73, "by_element": {"Ga": {"coordination": 5.9, "bond_A": 2.101, "bader_charge_e": 1.76}, "Mg": {"coordination": 6.0, "bond_A": 2.144, "bader_charge_e": 1.73}, "N": {"coordination": 5.9, "bond_A": 2.101, "bader_charge_e": -1.78}, "O": {"coordination": 5.9, "bond_A": 2.141, "bader_charge_e": -1.5}}}, "r²SCAN": {"a_A": 4.225}, "PBEsol": {"a_A": 4.228}, "LDA": {"a_A": 4.188}, "gap_eV": {"r²SCAN+rVV10": 1.4, "r²SCAN": 1.37, "PBEsol": 0.77, "LDA": 0.82, "HSE06": 2.16}, "last_filled_and_first_empty_levels'_shifts_from_the_wurtzite_phase_eV": {"HSE06": [0.21, -0.82]}, "lowest_sites_found": [{"what": "O", "bonded_sites": ["Ga", "Ga", "Ga", "Ga", "Mg", "Mg"], "nearest_dopant_A": 2.1}, {"what": "O", "bonded_sites": ["Ga", "Ga", "Ga", "Ga", "Mg", "Mg"], "nearest_dopant_A": 2.1}, {"what": "O", "bonded_sites": ["Ga", "Ga", "Ga", "Ga", "Mg", "Mg"], "nearest_dopant_A": 2.1}, {"what": "O", "bonded_sites": ["Ga", "Ga", "Ga", "Ga", "Mg", "Mg"], "nearest_dopant_A": 2.1}]}, "zinc blende": {"search": "PET-MAD relaxed 251 starts, of which 251 kept this phase, and r²SCAN+rVV10 refined 10.", "r²SCAN+rVV10": {"a_A": 4.501, "volume_per_cation_site_A3": 22.79, "by_element": {"Ga": {"coordination": 4.0, "bond_A": 1.942, "bader_charge_e": 1.66}, "Mg": {"coordination": 4.0, "bond_A": 2.02, "bader_charge_e": 1.7}, "O": {"coordination": 4.0, "bond_A": 1.991, "bader_charge_e": -1.46}, "N": {"coordination": 4.0, "bond_A": 1.943, "bader_charge_e": -1.68}}}, "r²SCAN": {"a_A": 4.51}, "PBEsol": {"a_A": 4.511}, "LDA": {"a_A": 4.468}, "gap_eV": {"r²SCAN+rVV10": 2.1, "r²SCAN": 2.1, "PBEsol": 1.62, "LDA": 1.83, "HSE06": 2.97}, "last_filled_and_first_empty_levels'_shifts_from_the_wurtzite_phase_eV": {"HSE06": [0.06, -0.16]}, "lowest_sites_found": [{"what": "O", "bonded_sites": ["Ga", "Ga", "Ga", "Mg"], "nearest_dopant_A": 1.9}, {"what": "O", "bonded_sites": ["Ga", "Ga", "Mg", "Mg"], "nearest_dopant_A": 1.9}, {"what": "O", "bonded_sites": ["Ga", "Ga", "Mg", "Mg"], "nearest_dopant_A": 1.9}, {"what": "O", "bonded_sites": ["Ga", "Ga", "Ga", "Mg"], "nearest_dopant_A": 1.9}]}}, "r²SCAN+rVV10_structure_of_the_wurtzite_phase": {"cell_A": [[9.565, 0.0, 0.0], [0.0, 11.044, 0.0], [0.0, 0.0, 10.357]], "fractional_positions": {"Ga": "0.0009 0.0010 0.9994; 0.1668 0.2501 0.9993; 0.0009 0.1668 0.2504; 0.1644 0.4157 0.2528; 0.0011 0.9987 0.4999; 0.1660 0.2506 0.4989; 0.0001 0.1671 0.7493; 0.1615 0.4150 0.7519; 0.9988 0.4992 0.9999; 0.1666 0.7500 0.0005; 0.0064 0.6635 0.2525; 0.1650 0.9156 0.2516; 0.9992 0.4978 0.4997; 0.1657 0.7513 0.4993; 0.9997 0.6662 0.7500; 0.1674 0.9174 0.7503; 0.3326 0.0007 0.0002; 0.4993 0.2511 0.0000; 0.3316 0.1691 0.2509; 0.5026 0.4158 0.2424; 0.4991 0.2435 0.5019; 0.3343 0.1640 0.7494; 0.3340 0.4995 0.0037; 0.4985 0.7504 0.0012; 0.3342 0.6696 0.2522; 0.4983 0.9162 0.2424; 0.5014 0.7449 0.5019; 0.3311 0.6715 0.7519; 0.4976 0.9178 0.7517; 0.6660 0.0008 0.9993; 0.8333 0.2497 0.9993; 0.6669 0.1669 0.2491; 0.8323 0.4144 0.2498; 0.6726 0.0017 0.5019; 0.8340 0.2494 0.5004; 0.6645 0.1673 0.7492; 0.8312 0.4170 0.7495; 0.6655 0.4972 0.0021; 0.8342 0.7506 0.9926; 0.8353 0.9227 0.2515; 0.6750 0.5044 0.5027; 0.8325 0.7490 0.5025; 0.6677 0.6661 0.7507; 0.8340 0.9177 0.7505", "Mg": "0.3319 0.0004 0.4975; 0.4984 0.4169 0.7518; 0.3326 0.5004 0.4965; 0.6674 0.6671 0.2474", "N": "0.0000 0.0001 0.1873; 0.1651 0.2507 0.1868; 0.9986 0.1648 0.4387; 0.1589 0.4140 0.4377; 0.9997 0.0003 0.6889; 0.1676 0.2509 0.6889; 0.0000 0.1668 0.9376; 0.1668 0.4178 0.9389; 0.9979 0.5006 0.1878; 0.1649 0.7494 0.1877; 0.9973 0.6653 0.4384; 0.1585 0.9133 0.4359; 0.0002 0.5002 0.6888; 0.1650 0.7494 0.6889; 0.9997 0.6663 0.9396; 0.1659 0.9161 0.9400; 0.3317 0.0014 0.1911; 0.5001 0.2480 0.1899; 0.3332 0.1752 0.4352; 0.3328 0.9980 0.6939; 0.4989 0.2448 0.6854; 0.3330 0.1669 0.9395; 0.4980 0.4171 0.9469; 0.3326 0.5004 0.1946; 0.4940 0.7540 0.1864; 0.3343 0.6756 0.4383; 0.4994 0.7499 0.6901; 0.3325 0.6657 0.9384; 0.5002 0.9170 0.9401; 0.6670 0.9985 0.1892; 0.8344 0.2476 0.1879; 0.6666 0.1653 0.4373; 0.8316 0.4146 0.4381; 0.6664 0.9983 0.6880; 0.8328 0.2496 0.6884; 0.6662 0.1665 0.9383; 0.8333 0.4161 0.9378; 0.6689 0.4937 0.1886; 0.6672 0.6682 0.4432; 0.8316 0.9149 0.4375; 0.6709 0.5034 0.6868; 0.8345 0.7517 0.6912; 0.6670 0.6667 0.9419; 0.8332 0.9174 0.9400", "O": "0.5087 0.4145 0.4377; 0.5089 0.9151 0.4356; 0.3255 0.5043 0.6916; 0.8421 0.7550 0.1852"}}, "run_times": ["one phase's search with PET-MAD, and its r²SCAN+rVV10 relaxations in our DFT code, 6 runs (96 atoms): 679 to 1,425 s each on 8 vCPUs (AMD EPYC, Intel Xeon).", "one route's r²SCAN+rVV10 relaxations and elastic bands in our DFT code, with starts and steps from PET-MAD (96 atoms): 1,428 s on 8 vCPUs (Intel Xeon).", "r²SCAN+rVV10 single points in our DFT code, with a search for lower electronic states and Bader charges (96 atoms): 1,020 s on 8 vCPUs (Intel Xeon).", "the phases, bands and saddle relaxed again in r²SCAN, in our DFT code, with steps from PET-MAD (96 atoms): 1,917 s on 8 vCPUs (Intel Xeon).", "r²SCAN single points in our DFT code, with a search for lower electronic states (96 atoms): 137 s on 8 vCPUs (AMD EPYC).", "the phases, bands and saddle relaxed again in PBEsol, in our DFT code, with steps from PET-MAD (96 atoms): 364 s on 8 vCPUs (AMD EPYC).", "PBEsol single points in our DFT code, with a search for lower electronic states (96 atoms): 116 s on 8 vCPUs (AMD EPYC).", "the phases, bands and saddle relaxed again in LDA, in our DFT code, with steps from PET-MAD (96 atoms): 490 s on 8 vCPUs (AMD EPYC).", "LDA single points in our DFT code, with a search for lower electronic states (96 atoms): 124 s on 8 vCPUs (AMD EPYC).", "HSE06 single points in our DFT code, with a search for lower electronic states (96 atoms): 60 s on one H100."]}